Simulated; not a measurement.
{"formula": "Zr5C4", "space_group": "R-3m", "property": "electric field gradients and quadrupole couplings", "method": {"name": "r²SCAN", "program": "dft", "known_error": "In our tests on 74 crystals, none a known magnet or with a U, 83 quadrupole couplings lay typically 10% from the measured ones, but small ones can be far off, and in four salts with nearly degenerate d orbitals Fe's Mössbauer splittings were mostly 1.6 to 3 times too large."}, "notes": ["The gradients are for atoms at rest. Vzz is the tensor's principal value of largest size. A coupling is the size of eQVzz/h, for the isotope's tabulated quadrupole moment Q (Stone, IAEA, INDC(NDS)-0833, 2021). A site's number counts its element's sites in the structure's order.", "The gradients are those of the magnetic state, whose order, uneven filling of the orbitals or slight distortion can give a site a gradient or an asymmetry that the structure's symmetry forbids. Where it makes a site's atoms differ, the largest is given. An NQR line leaves out the hyperfine field of that order, which would split it."], "caution": "Some of these results are doubtful; see the notes after them.", "values": {"sites": {"Zr1": {"Vzz_1e21_V_per_m2": 0.53, "asymmetry": 0.0, "Vzz_axis": "along c", "isotope": "91Zr", "quadrupole_coupling_size_MHz": 2.26, "highest_NQR_line_MHz": 0.679}, "Zr2": {"Vzz_1e21_V_per_m2": 2.39, "asymmetry": 0.0, "Vzz_axis": "along c", "isotope": "91Zr", "quadrupole_coupling_size_MHz": 10.2, "highest_NQR_line_MHz": 3.05}, "Zr3": {"Vzz_1e21_V_per_m2": 0.91, "asymmetry": 0.0, "Vzz_axis": "along c", "isotope": "91Zr", "quadrupole_coupling_size_MHz": 3.88, "highest_NQR_line_MHz": 1.16}, "C1": {"Vzz_1e21_V_per_m2": 0.57, "asymmetry": 0.0}, "C2": {"Vzz_1e21_V_per_m2": 0.61, "asymmetry": 0.0}}}, "structure": {"cell": {"a": 3.346, "c": 40.579}, "sites": [["Zr", "3a", 0, 0, 0], ["Zr", "6c", 0, 0, 0.2029], ["Zr", "6c", 0, 0, 0.3986], ["C", "6c", 0, 0, 0.1019], ["C", "6c", 0, 0, 0.2996]], "relaxed_in": "r²SCAN", "starting_structure": "a calculated one, made by putting other elements into a structure from the Materials Project or the Crystallography Open Database and relaxing it with the learned potential PET-OMat"}, "ground_state": {"method": "r²SCAN", "program": "dft", "energy_above_hull_meV_per_atom": 49, "magnetic_order": "antiferromagnetic"}, "notes_on_the_results": {"notes": ["At C1 and C2, a coarser mesh of k-points may change the gradient by up to a quarter, or by 0.04 × 10²¹ V/m² where it is small.", "The remaining notes are on the crystal's structure and ground state.", "Each spin is spread over several atoms or lies between them. The spin density's absolute value adds up to 0.79 μB per formula unit, and the moments within atomic spheres, without their signs, to 0.19. The state that counts as parallel spins has a net moment of 0.38 μB per formula unit. DFT often gives a metal weak moments that the real one lacks, so this one's may not be real."]}, "run_times": {"this_property": ["r²SCAN single point with electric field gradients, 2 runs (18 atoms, spin-polarised): 3.0 min (484 k-points) and 3.4 min (722 k-points) on 4 vCPUs (Intel Xeon)."]}}